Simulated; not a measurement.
{"formula": "BaCu2O2", "space_group": "I4_1/amd", "property": "point defect", "of": {"defect": "Fe on Cu's site"}, "method": {"name": "r²SCAN supercell at one k-point, searched from several starting structures in PBEsol, relaxed in VASP, given its energies by single points in our DFT code, corrected for its size, and set against HSE06's band edges", "program": "VASP 6.6.1 for the supercells' structures, with our DFT code for their energies, our DFT code for the band edges and the permittivity, and pydefect 0.10.1 for the correction", "known_error": "Twenty-nine levels of Ti to Cu, nearly all in tetrahedral semiconductors, were 0.2 eV from measured ones on average, but both in gaps of over 3.5 eV were 0.8 too high; formation energies were 0.5 eV off for Schottky and Frenkel pairs, nearly all in halides, and a like calculation of neutral oxygen vacancies was 0.8 eV off. All those tests but the oxygen vacancies' had VASP's energies for the supercells, and not our DFT code's. The cells weren't relaxed again in our DFT code, which would usually change the energies only slightly. A capture's relaxation and emission peak are more sensitive to that."}, "notes": ["Charges from +3 to −3 were calculated, in a supercell of 50 atoms whose images lie 10.0 Å apart. There, at one mean-value k-point, away from Γ, VASP relaxed 32 defect structures with PBEsol, and then, with r²SCAN, the best at each charge that the defect held. A relaxation stops, often at its first step in the second functional, once it is predicted to gain under 4 meV more in the first or 8 meV in the second, and that gain is counted. One that runs out of steps may have up to 50 meV left. The size correction (after Kumagai and Oba) uses a static permittivity of 11.0 to 16.5 by axis.", "Where Fe has a partly filled d or f shell, its levels are less sure, since r²SCAN misplaces such a shell.", "O₂ is taken as no richer than at 1000 K and 1 bar, and all else is at 0 K.", "The remaining notes are on the crystal's structure and ground state.", "r²SCAN puts Cu's and Ag's filled d levels too high, so such a compound's gap is typically 0.8 to 1.5 eV too narrow, and can close."], "caution": "Some of these results are doubtful; see the notes after them.", "structure": {"origin_choice": 2, "cell": {"a": 5.729, "c": 10.033}, "sites": [["Ba", "4a", 0, 0.75, 0.125], ["Cu", "8d", 0, 0, 0.5], ["O", "8e", 0, 0.25, 0.1372]], "relaxed_in": "r²SCAN", "starting_structure": "a measured one from the Crystallography Open Database"}, "values": {"host_band_gap_eV": 2.58, "stable_charges": [2, 1, 0], "transition_levels": [{"charges": "+2/+1", "above_valence_band_eV": 0.41, "below_conduction_band_eV": 2.17}, {"charges": "+1/0", "above_valence_band_eV": 1.5, "below_conduction_band_eV": 1.08}], "formation_energy_with_fermi_level_at_valence_band_top_eV": {"+2": 0.49, "+1": 0.91, "0": 2.41, "-1": 5.55}, "formation_energy_with_fermi_level_in_mid_gap_eV": 2.2, "growth_for_these_energies": {"favours_the_defect": "most", "chemical_potentials_from_elements_at_0_K_eV": {"Fe": -2.16, "Cu": 0.0}, "in_equilibrium_with": ["elemental Cu", "solid Ba₃Fe₂O₆ (structure by analogy)"]}, "unpaired_electrons": {"+2": 5, "+1": 4, "0": 3}, "capture_of_a_carrier": {"charge_before": 0, "captures": "hole", "zero_phonon_line_eV": 1.5, "relaxation_energy_eV": 0.3, "mean_phonon_energy_meV": 41, "huang_rhys_factor": null, "classical_barrier_to_nonradiative_capture_eV": null, "emission_peak_if_radiative_eV": 1.21, "emission_width_at_300_K_eV": 0.32}}, "ground_state": {"method": "r²SCAN", "program": "our DFT code", "energy_above_hull_meV_per_atom": 0, "magnetic_order": "none"}, "notes_on_the_results": {"notes": ["Aligned by the mean electrostatic potential, HSE06's valence-band top lies 0.84 eV below r²SCAN's, and its conduction-band bottom 0.18 eV above r²SCAN's, whose gap is 1.56 eV with the supercell's settings. Unless it is said below, a deep level stays put while those edges move, so its depth changes by that edge's shift.", "The formation energies and levels are from single points in our DFT code with r²SCAN, at the same k-point, on the structures that VASP relaxed: the perfect cell's and the defect's at charges of +3, +2, +1, 0, −1 and −3. The elements' energies are our DFT code's too, as the chemical potentials are. The structures, the spins, the orbitals that decide which states count and the relaxation that follows a capture are VASP's. So are r²SCAN's own gap and band edges above. Any other structure's energy is VASP's, plus the two codes' difference at the nearest of those charges.", "At a charge of +1, with four unpaired electrons and 84% of the atoms' spin on one Fe, it has 2 O at 1.81 Å, where Cu had 2 O at 1.83 Å. At a charge of 0, with three unpaired electrons and 94% of the atoms' spin on one Fe, it has 2 O at 1.83 Å, where Cu had 2 O at 1.83 Å. At a charge of +2, with five unpaired electrons and 74% of the atoms' spin on one Fe, it has 2 O at 1.82 Å, where Cu had 2 O at 1.83 Å, and lies 0.9 Å off the site.", "At a charge of 0 the defect can capture a hole from the valence-band top, which frees 1.50 eV. The atoms then move, by 2.5 amu^½ Å in mass-weighted distance, and give 0.30 eV to phonons, so the emission peaks at 1.21 eV. Of that relaxation, 0.21 eV is the correction for the cell's size, mostly for the ions' polarisation beyond it. The motion and its forces are only those within the cell. By the forces that set off that motion, the phonons' mean energy is 41 meV. That makes the band 0.26 eV wide at half its height in the cold, and 0.32 eV at 300 K. The classical barrier to capture and the Huang–Rhys factor are too sensitive to the small forces that were left on the initial structure to be given. Any error in HSE06's gap passes into these energies. Stiff modes rule the phonons' mean energy, so a Huang–Rhys factor made from it would be a lower bound. This isn't the light of a transition within Fe's own d or f shells, which wasn't calculated. In our tests in GaN, this method's emission peaks were 0.15 to 0.9 eV too low.", "These numbers aren't settled, and are only for information. With the Fermi level at the valence-band top, the formation energy came out at 4.22 eV at a charge of +3.", "With the Fermi level at the valence-band top, the formation energy is 12.81 eV at a charge of −3. By these runs that charge is never stable, and in a larger cell the defect may not keep it.", "The level (+2/+1) lies inside r²SCAN's own valence band, and would leave the gap if it moved with that edge to HSE06's. Only the nearest neighbours are listed, so longer bonds may be left out. HSE06 often makes so wide a gap too narrow, by a few tenths of an eV or, in the widest, by over 2 eV, so levels may lie further from one edge or both than is given, and one just inside the true gap may be missed. The edges' error also passes into the formation energies of charged states, and of those with a shallow or localised carrier."]}, "run_times": {"this_property": ["Our DFT code, r²SCAN single point, 8 runs: from 9 s (10 atoms, 75 k-points) to 75 s (50 atoms, 1 k-point, spin-polarised, charged cell) on 4 vCPUs (Intel Xeon), summing to 5.2 min.", "Our DFT code, HSE06 single point (10 atoms, 75 k-points): 19 s on 16 vCPUs (AMD EPYC).", "Our DFT code, r²SCAN single point with band energies (10 atoms, 5×5×5 k-mesh, bands at 4 k-points): 8 s on 4 vCPUs (AMD EPYC).", "Our DFT code, r²SCAN DFPT Γ-point phonons, permittivity and Born charges with their ground state (10 atoms, 5×5×5 k-mesh, 5×5×5 k-mesh for the density and further k-points of its own for the field's response): 31 s on 16 vCPUs (AMD EPYC).", "pydefect, finite-size charge corrections, 35 runs: 2 to 3 s each on 4 vCPUs (AMD EPYC), summing to 82 s.", "Its runs, timed or not, include those on the perfect crystal, and any on an element, but not those behind its hull of competing phases."]}}